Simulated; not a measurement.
{"material": "monolayer TiS₃ on Mo(111)", "family": "contacts to monolayer semiconductors", "design": {"channel": "TiS3", "contact": "Mo", "face": "(111)"}, "system": "monolayer TiS₃ on Mo(111)", "channel": "TiS₃", "contact": "Mo", "contact_structure": "bcc", "contact_face": "(111)", "method": "One unstrained sheet on a slab of the contact, relaxed in r²SCAN+rVV10 by our DFT code, with 0.1 eV of Gaussian smearing, from a structure that the learned potential PET-MAD had chosen and relaxed. The free sheet's HSE06 band edges, with spin–orbit shifts from r²SCAN in VASP, are placed by the electrostatic potential at the sheet's innermost atoms. The values are the cells' weighted mean.", "check_against_measurements": {"summary": "Against published spectra of 18 monolayers on clean conductors (such as those of Bruix et al.), hole barriers were 0.20 eV off (root mean square, and 0.64 at worst), and the change from one channel to another 0.13 eV off, while three monolayer transistors' electron barriers (Xing et al. and Liu et al.) were 0.16 to 0.63 eV under the calculated ones. The change from one contact to another is much less sure: in those spectra it was 0.23 eV off, no better than predicting no change (0.20), and in devices, mostly of thicker flakes that were calculated as one sheet, it was 0.34 eV off against 0.42, a gain that rests on one laboratory's series, with only 5 of 14 large calculated changes measured at half their size or more. One more measured contact gave no result, as its relaxation didn't settle. A later comparison, with one spectrum each of MoSSe, WSSe, PtTe₂, phosphorene, arsenene and PbI₂ (such as that of Sakano et al.), was worse: their hole barriers were 0.38 eV off (0.73 for phosphorene), and a change of channel 0.41 eV, against 0.73 for predicting none. Beyond those, only the dichalcogenides of Mo and W, PtSe₂, InSe and GaSe were compared. The other properties, the metallic compounds and most of the other contacts weren't.", "properties": {"electron barrier": {"bar": "missed, with an error of 0.23 eV in a change of contact in spectra, against 0.20 for predicting no change, though it met the bar in devices and, over all the spectra, for a change of channel", "least_change_taken_as_resolved": "0.45 eV"}, "hole barrier": {"bar": "missed, with an error of 0.23 eV in a change of contact in spectra, against 0.20 for predicting no change, though it met the bar in devices and, over all the spectra, for a change of channel", "least_change_taken_as_resolved": "0.45 eV"}}, "failed": {"a barrier's change between two contacts, against spectra": "an error in a change of 0.23 eV, against a bar of 0.40 and 0.20 for predicting no change, though it beat that against devices"}}, "limits": "This is an ideal, clean and static contact to an undoped sheet, unlike a metal that is evaporated straight onto one. The free sheet's edges are moved rigidly, which leaves out the contact's screening of the gap and the mixing of their states. Barriers read from transistors can be far lower. Only pure Fe, Co and Ni have spin, and no charge density wave is looked for, though a contact's free top layer can relax into one. The sheet can shift one thin slab's work function by up to about 0.3 eV.", "caution": "Some of these results are doubtful; see the notes after them.", "definitions": "The electron barrier is the sheet's conduction edge less the Fermi level, and the hole barrier the Fermi level less its valence edge. The spacing is between the two facing planes of atoms. The work of separation parts the two without letting either relax.", "free_sheet": {"structure": "ZrSe₃ type", "lattice_A": [3.401, 5.006], "ionisation_energy_eV": 5.817, "electron_affinity_eV": 4.702}, "values": {"electron_barrier_eV": 0.06, "hole_barrier_eV": 1.055, "work_function_of_slab_underside_eV": 4.089, "vacuum_level_change_on_adding_sheet_eV": 0.758, "rigid_work_of_separation_J_per_m2": 5.359, "spacing_between_outer_planes_A": 1.567}, "cells": [{"contact_thickness": "9 planes", "contact_strains": [0.0296, -0.0339], "area_A2": 136.2, "weight": 0.5, "values": {"electron_barrier_eV": 0.06, "hole_barrier_eV": 1.056, "work_function_of_slab_underside_eV": 4.052, "vacuum_level_change_on_adding_sheet_eV": 0.795, "rigid_work_of_separation_J_per_m2": 5.376, "spacing_between_outer_planes_A": 1.563}, "largest_force_eV_per_A": 0.035, "structure_from_learned_potential": {"cell_A": [[-10.203, -5.006, 0.0], [6.802, -10.012, 0.0], [0.0, 0.0, 28.819]], "symbols": ["Ti", "Ti", "S", "S", "S", "S", "S", "S", "Ti", "Ti", "S", "S", "S", "S", "S", "S", "Ti", "Ti", "S", "S", "S", "S", "S", "S", "Ti", "Ti", "S", "S", "S", "S", "S", "S", "Ti", "Ti", "S", "S", "S", "S", "S", "S", "Ti", "Ti", "S", "S", "S", "S", "S", "S", "Ti", "Ti", "S", "S", "S", "S", "S", "S", "Ti", "Ti", "S", "S", "S", "S", "S", "S", "Mo", "Mo", "Mo", "Mo", "Mo", "Mo", "Mo", "Mo", "Mo", "Mo", "Mo", "Mo", "Mo", "Mo", "Mo", "Mo", "Mo", "Mo", "Mo", "Mo", "Mo", "Mo", "Mo", "Mo", "Mo", "Mo", "Mo", "Mo", "Mo", "Mo", "Mo", "Mo", "Mo", "Mo", "Mo", "Mo", "Mo", "Mo", "Mo", "Mo", "Mo", "Mo", "Mo", "Mo", "Mo", "Mo", "Mo", "Mo", "Mo", "Mo", "Mo", "Mo", "Mo", "Mo", "Mo", "Mo", "Mo", "Mo", "Mo", "Mo", "Mo", "Mo", "Mo", "Mo", "Mo", "Mo", "Mo", "Mo", "Mo", "Mo", "Mo", "Mo"], "positions_A": [[-8.661, -18.583, 20.327], [-6.963, -16.049, 17.89], [-8.524, -17.982, 14.539], [-6.918, -17.552, 21.819], [-8.384, -15.392, 16.164], [-6.846, -14.505, 21.609], [-8.675, -16.092, 19.494], [-6.956, -18.505, 18.613], [-5.172, -23.549, 20.118], [-3.578, -20.801, 17.575], [-5.29, -21.658, 16.096], [-3.441, -22.527, 21.599], [-5.3, -19.583, 16.115], [-3.416, -19.553, 21.743], [-5.106, -21.011, 19.425], [-3.487, -23.506, 18.271], [-5.186, -18.552, 20.325], [-3.681, -16.198, 17.436], [-5.653, -17.001, 16.242], [-3.428, -17.517, 21.708], [-5.527, -14.747, 14.594], [-3.475, -14.558, 21.565], [-5.114, -16.072, 19.369], [-3.497, -18.514, 18.426], [-1.763, -23.561, 20.106], [-0.029, -20.896, 17.366], [-3.355, -23.825, 14.551], [-0.03, -22.49, 21.491], [-2.082, -21.251, 15.706], [-0.036, -19.611, 21.597], [-1.727, -21.028, 19.136], [-0.08, -23.58, 18.267], [-1.761, -18.564, 20.16], [0.113, -16.087, 17.533], [-2.833, -17.36, 15.29], [-0.06, -17.575, 21.63], [-1.175, -14.837, 15.356], [-0.22, -14.636, 21.614], [-1.789, -16.094, 19.053], [-0.134, -18.543, 18.335], [-1.818, -13.621, 19.967], [0.023, -10.909, 17.654], [-1.514, -11.626, 16.041], [-0.25, -12.6, 21.674], [-3.242, -9.225, 15.177], [-0.091, -9.538, 21.624], [-1.862, -10.988, 19.147], [0.008, -13.524, 18.328], [1.647, -23.609, 20.006], [3.418, -20.706, 17.259], [1.771, -21.954, 16.003], [3.304, -22.542, 21.414], [0.115, -19.422, 15.337], [3.327, -19.605, 21.565], [1.691, -20.992, 19.032], [3.313, -23.746, 18.144], [1.64, -18.559, 20.106], [3.422, -15.792, 17.755], [1.041, -17.556, 15.884], [3.335, -17.575, 21.645], [1.86, -15.3, 16.063], [3.292, -14.579, 21.818], [1.61, -16.059, 19.357], [3.32, -18.401, 18.286], [-5.984, -6.192, 13.981], [-2.789, -3.253, 14.047], [0.143, -0.185, 14.073], [-4.844, -10.573, 14.005], [-1.918, -7.561, 13.913], [1.366, -4.34, 14.051], [-0.442, -11.972, 13.94], [2.456, -8.964, 14.09], [-7.791, -4.38, 13.041], [2.015, -11.209, 13.03], [4.962, -7.99, 13.093], [-6.526, -8.702, 13.011], [-3.543, -5.65, 13.093], [-0.513, -2.584, 13.118], [-2.295, -10.107, 13.111], [0.731, -6.809, 13.259], [-2.834, -12.515, 12.251], [0.142, -9.386, 12.251], [3.118, -6.258, 12.251], [-8.361, -6.883, 12.251], [-5.385, -3.754, 12.251], [4.393, -10.638, 12.251], [-4.11, -8.135, 12.251], [-1.134, -5.006, 12.251], [-4.676, -10.638, 11.314], [-1.7, -7.509, 11.314], [1.275, -4.38, 11.314], [0.0, 0.0, 11.314], [-0.425, -11.889, 11.314], [2.551, -8.76, 11.314], [-5.952, -6.258, 11.314], [-2.976, -3.129, 11.314], [-6.519, -8.76, 10.388], [-3.543, -5.632, 10.388], [-0.567, -2.503, 10.388], [4.96, -8.135, 10.388], [-2.267, -10.012, 10.388], [0.709, -6.883, 10.388], [-7.794, -4.38, 10.388], [1.984, -11.264, 10.388], [-8.361, -6.883, 9.476], [-5.385, -3.754, 9.476], [4.393, -10.638, 9.476], [3.118, -6.258, 9.476], [-4.11, -8.135, 9.476], [-1.134, -5.006, 9.476], [-2.834, -12.515, 9.476], [0.142, -9.386, 9.476], [0.0, 0.0, 8.462], [-0.425, -11.889, 8.462], [2.551, -8.76, 8.462], [1.275, -4.38, 8.462], [-5.952, -6.258, 8.462], [-2.976, -3.129, 8.462], [-4.676, -10.638, 8.462], [-1.7, -7.509, 8.462], [4.96, -8.135, 7.718], [-2.267, -10.012, 7.718], [0.709, -6.883, 7.718], [-0.567, -2.503, 7.718], [-7.794, -4.38, 7.718], [1.984, -11.264, 7.718], [-6.519, -8.76, 7.718], [-3.543, -5.632, 7.718], [3.118, -6.258, 7.0], [-4.11, -8.135, 7.0], [-1.134, -5.006, 7.0], [4.393, -10.638, 7.0], [-2.834, -12.515, 7.0], [0.142, -9.386, 7.0], [-8.361, -6.883, 7.0], [-5.385, -3.754, 7.0]]}, "structure_after_dft": {"cell_A": [[-10.203, -5.006, 0.0], [6.802, -10.012, 0.0], [0.0, 0.0, 28.819]], "symbols": ["Ti", "Ti", "S", "S", "S", "S", "S", "S", "Ti", "Ti", "S", "S", "S", "S", "S", "S", "Ti", "Ti", "S", "S", "S", "S", "S", "S", "Ti", "Ti", "S", "S", "S", "S", "S", "S", "Ti", "Ti", "S", "S", "S", "S", "S", "S", "Ti", "Ti", "S", "S", "S", "S", "S", "S", "Ti", "Ti", "S", "S", "S", "S", "S", "S", "Ti", "Ti", "S", "S", "S", "S", "S", "S", "Mo", "Mo", "Mo", "Mo", "Mo", "Mo", "Mo", "Mo", "Mo", "Mo", "Mo", "Mo", "Mo", "Mo", "Mo", "Mo", "Mo", "Mo", "Mo", "Mo", "Mo", "Mo", "Mo", "Mo", "Mo", "Mo", "Mo", "Mo", "Mo", "Mo", "Mo", "Mo", "Mo", "Mo", "Mo", "Mo", "Mo", "Mo", "Mo", "Mo", "Mo", "Mo", "Mo", "Mo", "Mo", "Mo", "Mo", "Mo", "Mo", "Mo", "Mo", "Mo", "Mo", "Mo", "Mo", "Mo", "Mo", "Mo", "Mo", "Mo", "Mo", "Mo", "Mo", "Mo", "Mo", "Mo", "Mo", "Mo", "Mo", "Mo", "Mo", "Mo"], "positions_A": [[-8.711, -18.512, 20.306], [-6.972, -16.055, 17.868], [-8.584, -17.947, 14.576], [-6.961, -17.46, 21.78], [-8.446, -15.381, 16.204], [-6.904, -14.43, 21.496], [-8.708, -16.032, 19.456], [-7.025, -18.47, 18.565], [-5.255, -23.483, 20.086], [-3.679, -20.787, 17.562], [-5.438, -21.662, 16.077], [-3.537, -22.456, 21.564], [-5.359, -19.591, 16.096], [-3.499, -19.465, 21.71], [-5.209, -20.937, 19.401], [-3.58, -23.462, 18.233], [-5.251, -18.465, 20.261], [-3.626, -16.156, 17.297], [-5.685, -17.005, 16.234], [-3.51, -17.425, 21.655], [-5.532, -14.819, 14.561], [-3.564, -14.442, 21.49], [-5.114, -15.946, 19.276], [-3.565, -18.465, 18.383], [-1.844, -23.464, 20.035], [-0.132, -20.948, 17.323], [-3.274, -23.732, 14.545], [-0.102, -22.414, 21.464], [-2.133, -21.181, 15.751], [-0.118, -19.536, 21.57], [-1.826, -20.971, 19.136], [-0.154, -23.491, 18.202], [-1.842, -18.492, 20.13], [-0.038, -16.066, 17.378], [-2.851, -17.415, 15.363], [-0.136, -17.498, 21.596], [-1.262, -14.862, 15.486], [-0.297, -14.543, 21.592], [-1.849, -16.009, 19.026], [-0.251, -18.507, 18.281], [-1.865, -13.493, 19.942], [-0.073, -10.965, 17.657], [-1.523, -11.744, 16.03], [-0.294, -12.505, 21.667], [-3.114, -9.342, 15.264], [-0.119, -9.471, 21.568], [-1.921, -10.926, 19.146], [-0.028, -13.452, 18.322], [1.588, -23.452, 19.933], [3.324, -20.903, 17.199], [1.65, -22.051, 15.851], [3.25, -22.425, 21.396], [0.211, -19.38, 15.376], [3.249, -19.514, 21.572], [1.598, -20.94, 18.998], [3.291, -23.55, 18.091], [1.547, -18.496, 20.057], [3.284, -15.835, 17.738], [1.186, -17.541, 15.94], [3.231, -17.48, 21.574], [1.787, -15.178, 16.055], [3.24, -14.493, 21.787], [1.478, -16.006, 19.309], [3.242, -18.412, 18.283], [-5.971, -6.204, 13.992], [-2.85, -3.223, 14.009], [0.126, -0.258, 14.172], [-4.805, -10.501, 13.977], [-1.9, -7.606, 13.946], [1.354, -4.306, 14.022], [-0.469, -11.895, 13.906], [2.446, -9.043, 14.174], [-7.803, -4.389, 13.151], [2.025, -11.221, 13.06], [4.966, -7.934, 13.232], [-6.526, -8.719, 13.062], [-3.538, -5.69, 13.137], [-0.513, -2.589, 13.151], [-2.298, -10.11, 13.121], [0.741, -6.77, 13.275], [-2.834, -12.515, 12.264], [0.142, -9.386, 12.264], [3.118, -6.258, 12.264], [-8.361, -6.883, 12.264], [-5.385, -3.754, 12.264], [4.393, -10.638, 12.264], [-4.11, -8.135, 12.264], [-1.134, -5.006, 12.264], [-4.676, -10.638, 11.354], [-1.7, -7.509, 11.354], [1.275, -4.38, 11.354], [0.0, 0.0, 11.354], [-0.425, -11.889, 11.354], [2.551, -8.76, 11.354], [-5.952, -6.258, 11.354], [-2.976, -3.129, 11.354], [-6.519, -8.76, 10.379], [-3.543, -5.632, 10.379], [-0.567, -2.503, 10.379], [4.96, -8.135, 10.379], [-2.267, -10.012, 10.379], [0.709, -6.883, 10.379], [-7.794, -4.38, 10.379], [1.984, -11.264, 10.379], [-8.361, -6.883, 9.502], [-5.385, -3.754, 9.502], [4.393, -10.638, 9.502], [3.118, -6.258, 9.502], [-4.11, -8.135, 9.502], [-1.134, -5.006, 9.502], [-2.834, -12.515, 9.502], [0.142, -9.386, 9.502], [0.0, 0.0, 8.476], [-0.425, -11.889, 8.476], [2.551, -8.76, 8.476], [1.275, -4.38, 8.476], [-5.952, -6.258, 8.476], [-2.976, -3.129, 8.476], [-4.676, -10.638, 8.476], [-1.7, -7.509, 8.476], [4.96, -8.135, 7.758], [-2.267, -10.012, 7.758], [0.709, -6.883, 7.758], [-0.567, -2.503, 7.758], [-7.794, -4.38, 7.758], [1.984, -11.264, 7.758], [-6.519, -8.76, 7.758], [-3.543, -5.632, 7.758], [3.118, -6.258, 7.032], [-4.11, -8.135, 7.032], [-1.134, -5.006, 7.032], [4.393, -10.638, 7.032], [-2.834, -12.515, 7.032], [0.142, -9.386, 7.032], [-8.361, -6.883, 7.032], [-5.385, -3.754, 7.032]]}}, {"contact_thickness": "10 planes", "contact_strains": [0.0296, -0.0339], "area_A2": 136.2, "weight": 0.5, "values": {"electron_barrier_eV": 0.061, "hole_barrier_eV": 1.054, "work_function_of_slab_underside_eV": 4.126, "vacuum_level_change_on_adding_sheet_eV": 0.721, "rigid_work_of_separation_J_per_m2": 5.342, "spacing_between_outer_planes_A": 1.572}, "largest_force_eV_per_A": 0.033, "structure_from_learned_potential": {"cell_A": [[-10.203, -5.006, 0.0], [6.802, -10.012, 0.0], [0.0, 0.0, 29.716]], "symbols": ["Ti", "Ti", "S", "S", "S", "S", "S", "S", "Ti", "Ti", "S", "S", "S", "S", "S", "S", "Ti", "Ti", "S", "S", "S", "S", "S", "S", "Ti", "Ti", "S", "S", "S", "S", "S", "S", "Ti", "Ti", "S", "S", "S", "S", "S", "S", "Ti", "Ti", "S", "S", "S", "S", "S", "S", "Ti", "Ti", "S", "S", "S", "S", "S", "S", "Ti", "Ti", "S", "S", "S", "S", "S", "S", "Mo", "Mo", "Mo", "Mo", "Mo", "Mo", "Mo", "Mo", "Mo", "Mo", "Mo", "Mo", "Mo", "Mo", "Mo", "Mo", "Mo", "Mo", "Mo", "Mo", "Mo", "Mo", "Mo", "Mo", "Mo", "Mo", "Mo", "Mo", "Mo", "Mo", "Mo", "Mo", "Mo", "Mo", "Mo", "Mo", "Mo", "Mo", "Mo", "Mo", "Mo", "Mo", "Mo", "Mo", "Mo", "Mo", "Mo", "Mo", "Mo", "Mo", "Mo", "Mo", "Mo", "Mo", "Mo", "Mo", "Mo", "Mo", "Mo", "Mo", "Mo", "Mo", "Mo", "Mo", "Mo", "Mo", "Mo", "Mo", "Mo", "Mo", "Mo", "Mo", "Mo", "Mo", "Mo", "Mo", "Mo", "Mo", "Mo", "Mo"], "positions_A": [[-6.956, -11.046, 21.227], [-5.257, -8.524, 18.785], [-6.817, -10.473, 15.458], [-5.21, -10.017, 22.715], [-6.682, -7.888, 17.062], [-5.14, -6.967, 22.508], [-6.96, -8.558, 20.401], [-5.253, -10.976, 19.509], [-3.465, -16.01, 21.022], [-1.871, -13.272, 18.475], [-3.578, -14.134, 16.997], [-1.73, -14.99, 22.5], [-3.594, -12.058, 17.014], [-1.711, -12.015, 22.642], [-3.4, -13.477, 20.326], [-1.78, -15.974, 19.174], [-3.481, -11.018, 21.22], [-1.97, -8.668, 18.334], [-3.937, -9.487, 17.144], [-1.724, -9.98, 22.602], [-3.824, -7.206, 15.532], [-1.769, -7.023, 22.471], [-3.407, -8.541, 20.264], [-1.788, -10.983, 19.322], [-0.056, -16.026, 21.006], [1.683, -13.372, 18.274], [-1.635, -16.3, 15.462], [1.677, -14.953, 22.385], [-0.371, -13.734, 16.618], [1.668, -12.072, 22.503], [-0.021, -13.498, 20.041], [1.626, -16.048, 19.163], [-0.055, -11.029, 21.06], [1.809, -8.559, 18.428], [-1.108, -9.825, 16.18], [1.643, -10.034, 22.528], [0.498, -7.244, 16.279], [1.488, -7.096, 22.518], [-0.084, -8.561, 19.956], [1.573, -11.014, 19.237], [-0.115, -6.087, 20.871], [1.726, -3.378, 18.57], [0.193, -4.051, 16.942], [1.454, -5.061, 22.572], [-1.556, -1.686, 16.067], [1.613, -2.001, 22.529], [-0.161, -3.451, 20.058], [1.712, -5.985, 19.229], [3.354, -16.077, 20.904], [5.127, -13.155, 18.167], [3.493, -14.416, 16.922], [5.005, -15.008, 22.314], [1.811, -11.913, 16.241], [5.031, -12.061, 22.469], [3.401, -13.454, 19.942], [5.019, -16.217, 19.05], [3.344, -11.018, 21.01], [5.129, -8.264, 18.652], [2.722, -10.037, 16.778], [5.045, -10.031, 22.547], [3.566, -7.791, 16.959], [4.996, -7.043, 22.716], [3.311, -8.522, 20.252], [5.025, -10.86, 19.188], [-6.031, -6.437, 14.97], [-3.138, -3.065, 14.9], [-0.2, -0.05, 14.811], [-4.491, -10.749, 14.934], [-1.565, -7.672, 14.964], [1.265, -4.481, 14.845], [-0.334, -11.847, 14.944], [2.528, -8.691, 14.868], [-7.77, -4.303, 14.153], [1.982, -11.203, 13.912], [4.962, -8.152, 13.992], [-6.486, -8.709, 13.938], [-3.534, -5.501, 13.982], [-0.587, -2.602, 14.014], [-2.215, -10.086, 14.016], [0.714, -6.89, 13.942], [-2.834, -12.515, 13.162], [0.142, -9.386, 13.162], [3.118, -6.258, 13.162], [-8.361, -6.883, 13.162], [-5.385, -3.754, 13.162], [4.393, -10.638, 13.162], [-4.11, -8.135, 13.162], [-1.134, -5.006, 13.162], [-4.676, -10.638, 12.252], [-1.7, -7.509, 12.252], [1.275, -4.38, 12.252], [0.0, 0.0, 12.252], [-0.425, -11.889, 12.252], [2.551, -8.76, 12.252], [-5.952, -6.258, 12.252], [-2.976, -3.129, 12.252], [-6.519, -8.76, 11.288], [-3.543, -5.632, 11.288], [-0.567, -2.503, 11.288], [4.96, -8.135, 11.288], [-2.267, -10.012, 11.288], [0.709, -6.883, 11.288], [-7.794, -4.38, 11.288], [1.984, -11.264, 11.288], [-8.361, -6.883, 10.385], [-5.385, -3.754, 10.385], [4.393, -10.638, 10.385], [3.118, -6.258, 10.385], [-4.11, -8.135, 10.385], [-1.134, -5.006, 10.385], [-2.834, -12.515, 10.385], [0.142, -9.386, 10.385], [0.0, 0.0, 9.464], [-0.425, -11.889, 9.464], [2.551, -8.76, 9.464], [1.275, -4.38, 9.464], [-5.952, -6.258, 9.464], [-2.976, -3.129, 9.464], [-4.676, -10.638, 9.464], [-1.7, -7.509, 9.464], [4.96, -8.135, 8.453], [-2.267, -10.012, 8.453], [0.709, -6.883, 8.453], [-0.567, -2.503, 8.453], [-7.794, -4.38, 8.453], [1.984, -11.264, 8.453], [-6.519, -8.76, 8.453], [-3.543, -5.632, 8.453], [3.118, -6.258, 7.718], [-4.11, -8.135, 7.718], [-1.134, -5.006, 7.718], [4.393, -10.638, 7.718], [-2.834, -12.515, 7.718], [0.142, -9.386, 7.718], [-8.361, -6.883, 7.718], [-5.385, -3.754, 7.718], [1.275, -4.38, 7.0], [-5.952, -6.258, 7.0], [-2.976, -3.129, 7.0], [2.551, -8.76, 7.0], [-4.676, -10.638, 7.0], [-1.7, -7.509, 7.0], [0.0, 0.0, 7.0], [-0.425, -11.889, 7.0]]}, "structure_after_dft": {"cell_A": [[-10.203, -5.006, 0.0], [6.802, -10.012, 0.0], [0.0, 0.0, 29.716]], "symbols": ["Ti", "Ti", "S", "S", "S", "S", "S", "S", "Ti", "Ti", "S", "S", "S", "S", "S", "S", "Ti", "Ti", "S", "S", "S", "S", "S", "S", "Ti", "Ti", "S", "S", "S", "S", "S", "S", "Ti", "Ti", "S", "S", "S", "S", "S", "S", "Ti", "Ti", "S", "S", "S", "S", "S", "S", "Ti", "Ti", "S", "S", "S", "S", "S", "S", "Ti", "Ti", "S", "S", "S", "S", "S", "S", "Mo", "Mo", "Mo", "Mo", "Mo", "Mo", "Mo", "Mo", "Mo", "Mo", "Mo", "Mo", "Mo", "Mo", "Mo", "Mo", "Mo", "Mo", "Mo", "Mo", "Mo", "Mo", "Mo", "Mo", "Mo", "Mo", "Mo", "Mo", "Mo", "Mo", "Mo", "Mo", "Mo", "Mo", "Mo", "Mo", "Mo", "Mo", "Mo", "Mo", "Mo", "Mo", "Mo", "Mo", "Mo", "Mo", "Mo", "Mo", "Mo", "Mo", "Mo", "Mo", "Mo", "Mo", "Mo", "Mo", "Mo", "Mo", "Mo", "Mo", "Mo", "Mo", "Mo", "Mo", "Mo", "Mo", "Mo", "Mo", "Mo", "Mo", "Mo", "Mo", "Mo", "Mo", "Mo", "Mo", "Mo", "Mo", "Mo", "Mo"], "positions_A": [[-6.992, -10.998, 21.198], [-5.262, -8.526, 18.756], [-6.884, -10.452, 15.475], [-5.247, -9.952, 22.679], [-6.732, -7.867, 17.084], [-5.187, -6.922, 22.405], [-6.989, -8.52, 20.354], [-5.303, -10.953, 19.458], [-3.537, -15.972, 20.981], [-1.952, -13.282, 18.454], [-3.698, -14.153, 16.972], [-1.821, -14.948, 22.466], [-3.632, -12.08, 16.997], [-1.782, -11.956, 22.611], [-3.487, -13.427, 20.299], [-1.858, -15.952, 19.135], [-3.535, -10.957, 21.162], [-1.921, -8.652, 18.223], [-3.964, -9.488, 17.134], [-1.792, -9.915, 22.558], [-3.826, -7.3, 15.452], [-1.842, -6.934, 22.395], [-3.408, -8.446, 20.187], [-1.843, -10.956, 19.285], [-0.127, -15.957, 20.943], [1.568, -13.43, 18.225], [-1.572, -16.221, 15.44], [1.619, -14.905, 22.365], [-0.403, -13.698, 16.653], [1.603, -12.021, 22.47], [-0.108, -13.46, 20.045], [1.558, -15.983, 19.108], [-0.124, -10.98, 21.034], [1.688, -8.556, 18.284], [-1.133, -9.882, 16.246], [1.587, -9.982, 22.492], [0.451, -7.322, 16.39], [1.425, -7.033, 22.484], [-0.13, -8.498, 19.93], [1.464, -10.993, 19.18], [-0.147, -5.987, 20.837], [1.649, -3.444, 18.552], [0.174, -4.203, 16.935], [1.422, -4.996, 22.561], [-1.438, -1.806, 16.149], [1.592, -1.964, 22.468], [-0.206, -3.414, 20.04], [1.69, -5.936, 19.214], [3.307, -15.952, 20.835], [5.037, -13.349, 18.089], [3.363, -14.528, 16.788], [4.969, -14.918, 22.288], [1.892, -11.88, 16.268], [4.966, -12.001, 22.466], [3.318, -13.422, 19.896], [5.001, -16.062, 18.995], [3.265, -10.983, 20.951], [5.025, -8.316, 18.626], [2.87, -10.041, 16.824], [4.95, -9.967, 22.467], [3.508, -7.682, 16.942], [4.955, -6.985, 22.682], [3.206, -8.488, 20.196], [4.959, -10.895, 19.173], [-6.045, -6.497, 15.044], [-3.102, -3.014, 14.863], [-0.187, -0.104, 14.833], [-4.545, -10.725, 14.9], [-1.554, -7.75, 15.043], [1.235, -4.394, 14.82], [-0.336, -11.822, 14.921], [2.534, -8.71, 14.876], [-7.75, -4.269, 14.152], [1.983, -11.223, 13.947], [4.972, -8.187, 14.026], [-6.472, -8.728, 13.965], [-3.527, -5.45, 14.086], [-0.59, -2.615, 14.017], [-2.219, -10.102, 14.04], [0.705, -6.892, 14.04], [-2.834, -12.515, 13.173], [0.142, -9.386, 13.173], [3.118, -6.258, 13.173], [-8.361, -6.883, 13.173], [-5.385, -3.754, 13.173], [4.393, -10.638, 13.173], [-4.11, -8.135, 13.173], [-1.134, -5.006, 13.173], [-4.676, -10.638, 12.255], [-1.7, -7.509, 12.255], [1.275, -4.38, 12.255], [0.0, 0.0, 12.255], [-0.425, -11.889, 12.255], [2.551, -8.76, 12.255], [-5.952, -6.258, 12.255], [-2.976, -3.129, 12.255], [-6.519, -8.76, 11.331], [-3.543, -5.632, 11.331], [-0.567, -2.503, 11.331], [4.96, -8.135, 11.331], [-2.267, -10.012, 11.331], [0.709, -6.883, 11.331], [-7.794, -4.38, 11.331], [1.984, -11.264, 11.331], [-8.361, -6.883, 10.388], [-5.385, -3.754, 10.388], [4.393, -10.638, 10.388], [3.118, -6.258, 10.388], [-4.11, -8.135, 10.388], [-1.134, -5.006, 10.388], [-2.834, -12.515, 10.388], [0.142, -9.386, 10.388], [0.0, 0.0, 9.507], [-0.425, -11.889, 9.507], [2.551, -8.76, 9.507], [1.275, -4.38, 9.507], [-5.952, -6.258, 9.507], [-2.976, -3.129, 9.507], [-4.676, -10.638, 9.507], [-1.7, -7.509, 9.507], [4.96, -8.135, 8.489], [-2.267, -10.012, 8.489], [0.709, -6.883, 8.489], [-0.567, -2.503, 8.489], [-7.794, -4.38, 8.489], [1.984, -11.264, 8.489], [-6.519, -8.76, 8.489], [-3.543, -5.632, 8.489], [3.118, -6.258, 7.756], [-4.11, -8.135, 7.756], [-1.134, -5.006, 7.756], [4.393, -10.638, 7.756], [-2.834, -12.515, 7.756], [0.142, -9.386, 7.756], [-8.361, -6.883, 7.756], [-5.385, -3.754, 7.756], [1.275, -4.38, 7.041], [-5.952, -6.258, 7.041], [-2.976, -3.129, 7.041], [2.551, -8.76, 7.041], [-4.676, -10.638, 7.041], [-1.7, -7.509, 7.041], [0.0, 0.0, 7.041], [-0.425, -11.889, 7.041]]}}], "notes_on_the_results": {"notes": ["in the first cell, the atoms of the sheet's lowest plane lie from 0.52 to 2.21 Å over the contact's top plane, and the barriers are means over places that differ by up to 0.20 eV", "in the second cell, the atoms of the sheet's lowest plane lie from 0.53 to 2.22 Å over the contact's top plane, and the barriers are means over places that differ by up to 0.22 eV", "in the slab's own method the sheet's conduction edge lies at −0.31 eV from the Fermi level, so with 0.1 eV of smearing electrons enter that band and hold the Fermi level there; the electron barrier uses HSE06's edge with its spin–orbit shift, which lies at +0.37 eV from that one", "a bond in the sheet has changed by over 10%, so the barriers only say where the free sheet's edges would lie"]}, "run_times": ["starting structure from the learned potential PET-MAD, 2 runs (136 to 144 atoms): 169 to 202 s each on 16 vCPUs (AMD EPYC).", "r²SCAN+rVV10 relaxation in our DFT code, 2 runs (136 to 144 atoms): 1,201 to 1,538 s each on 60 vCPUs (AMD EPYC).", "r²SCAN+rVV10 single point in our DFT code, 2 runs (136 to 144 atoms): 222 to 230 s each on 60 vCPUs (AMD EPYC).", "r²SCAN+rVV10 single points on the whole and its two parts in our DFT code, 2 runs (136 to 144 atoms): 253 to 261 s each on 60 vCPUs (AMD EPYC)."]}